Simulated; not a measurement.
{"formula": "Ag2InAlTe4", "space_group": "I-4", "property": "point defect", "of": {"defect": "Ag on In's site"}, "method": {"name": "HSE06 supercell at one k-point, with the atoms held where r²SCAN+rVV10 left them after a search in PBEsol, and corrected for its size", "program": "VASP 6.6.1, with our DFT code for the band gap and the permittivities, and pydefect 0.10.1 for the correction", "known_error": "This sort of defect wasn't checked systematically, but donors' levels deeper than 0.1 eV were 0.3 eV from measured ones on average, and anion vacancies' 0.5 eV."}, "notes": ["Charges from +4 to −4 were calculated, in a supercell of 48 atoms whose images lie 11.9 Å apart. There, at one mean-value k-point, away from Γ, VASP relaxed 27 defect structures with PBEsol, and then, with r²SCAN+rVV10, the best at each charge that the defect held. A relaxation stops, often at its first step in the second functional, once it is predicted to gain under 4 meV more in the first or 8 meV in the second, and that gain is counted. One that runs out of steps may have up to 50 meV left. The size correction (after Kumagai and Oba) uses a static permittivity of 10.6 to 10.9 by axis.", "Where Ag has a partly filled d or f shell, its levels are less sure, since its structures and spins are r²SCAN's, and a hybrid too can misplace such a shell.", "Only the nearest neighbours are listed, so longer bonds may be left out.", "The remaining notes are on the crystal's structure and ground state.", "r²SCAN+rVV10 puts Cu's and Ag's filled d levels too high, so such a compound's gap is typically 0.6 to 1.1 eV too narrow, and can close.", "With spin–orbit coupling a gap in r²SCAN+rVV10 is usually too narrow, so it needn't be nearer the real one than the gap without."], "caution": "Some of these results are doubtful; see the notes after them.", "values": {"host_band_gap_eV": 1.52, "stable_charges": [0, -1, -2], "transition_levels": [{"charges": "0/-1", "above_valence_band_eV": null, "below_conduction_band_eV": null}, {"charges": "-1/-2", "above_valence_band_eV": 0.72, "below_conduction_band_eV": 0.8}]}, "structure": {"cell": {"a": 6.407, "c": 12.401}, "sites": [["Ag", "2a", 0, 0, 0], ["Ag", "2c", 0, 0.5, 0.25], ["In", "2b", 0, 0, 0.5], ["Al", "2d", 0, 0.5, 0.75], ["Te", "8g", 0.2374, 0.2584, 0.8693]], "relaxed_in": "r²SCAN+rVV10", "starting_structure": "a calculated one, made by putting other elements into a structure from the Materials Project or the Crystallography Open Database and relaxing it with the learned potential PET-OMat"}, "ground_state": {"method": "r²SCAN+rVV10", "program": "our DFT code", "energy_above_hull_meV_per_atom": 0, "magnetic_order": "none"}, "notes_on_the_results": {"notes": ["VASP then ran HSE06 on four of the defect's structures and on the perfect cell, with the atoms held. Those are the states that were stable in r²SCAN or might become so, and the hybrid hasn't tested any other charge. The valence-band top is the perfect cell's highest level, moved by r²SCAN's step from its k-point to the true top, and the gap of 1.5 eV is HSE06's by our DFT code. These values leave out spin–orbit coupling, which narrows the ground state's gap by 0.18 eV.", "A carrier is widely spread in the hybrid. In so small a cell its exchange with itself and the size correction then make its level too deep, so that isn't settled. In our tests such acceptors came out 0.15 to 0.35 eV deeper than measured.", "As the Fermi level rises through the gap, the defect's charge goes from 0 to −1, then −2. (0/−1) isn't settled, and came out 0.24 eV above the valence-band top and 1.28 eV below the conduction-band bottom. (−1/−2) lies 0.72 eV above the valence-band top and 0.80 eV below the conduction-band bottom. No positive state was found to be stable in the gap (though the crossing (+1/0) lies only 0.05 eV inside the valence band).", "Counting from the valence-band top, the study from r²SCAN+rVV10's energies, in the same gap, has (0/−1) not settled; (−1/−2) at 0.89 eV.", "At a charge of −2, it has 4 Te at 2.76 Å, where In had 4 Te at 2.80 Å. At a charge of −1, with one unpaired electron and 46% of the atoms' spin on two Te and one Ag, it has 4 Te at 2.76 Å, where In had 4 Te at 2.80 Å. At a charge of 0, it has 4 Te at 2.75 Å, where In had 4 Te at 2.80 Å.", "At a charge of 0 a carrier has a wide orbital, which in so small a cell gains up to 0.09 eV too much by exchange with itself, so it may be bound that much less."]}, "run_times": {"this_property": ["Our DFT code, r²SCAN single point, 2 runs (8 atoms): 15 s (36 k-points) and 30 s (144 k-points) on 4 vCPUs (Intel Xeon).", "Our DFT code, r²SCAN single point with band energies, 3 runs (8 atoms): from 8 s (36 k-points, bands at 3 k-points) to 37 s (36 k-points, bands at 49 k-points) on 4 vCPUs, summing to 64 s.", "Our DFT code, HSE06 single point with band energies (8 atoms, 75 k-points, bands at 3 k-points): 99 s on 16 vCPUs (AMD EPYC).", "Our DFT code, r²SCAN DFPT Γ-point phonons, permittivity and Born charges with their ground state (8 atoms, 5×5×5 k-mesh, 7×7×7 k-mesh for the density and further k-points of its own for the field's response): 2.3 min on 16 vCPUs (AMD EPYC).", "pydefect, finite-size charge corrections, 33 runs: 2 to 3 s each on 4 vCPUs (AMD EPYC), summing to 81 s.", "Its runs, timed or not, include those on the perfect crystal, and the semilocal search for the defect's structures."]}}